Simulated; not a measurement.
{"formula": "Sb2Se3", "space_group": "R-3m", "property": "one free layer's structure and bands, and the energy to peel it off the crystal", "method": {"name": "r²SCAN+rVV10, with HSE06 for the gap that is marked so", "program": "dft", "known_error": "In our tests its exfoliation energies lay within the wide scatter of measurements for three crystals and 35% under the one measurement for a fourth, the gaps of 11 monolayers were on average a fifth narrower than tunnelling spectra give on a substrate (which itself narrows them), and the ionisation energies of three dichalcogenides were within 0.15 eV of the usual values on a substrate, so that with the narrow gaps their affinities came out 0.4 to 0.6 eV too large, while wide-gap BN's ionisation energy was 1.5 eV too small. Those tests were all without HSE06."}, "notes": ["Here k is in the reciprocal vectors of the layer's cell.", "The layer's other figures leave out spin–orbit coupling.", "The shortest contact between the crystal's layers is Se–Se.", "The layer was relaxed with about 14 Å of vacuum between its images, keeping its symmetry, and wasn't tested for distortions or unstable vibrations. Its cell is converged to about 0.3% by its stress, with any steps made between relaxations in fixed cells.", "The space group and the ground state are the bulk crystal's, as are the sizes of the errors in the later notes, though their warnings about the method hold for the layer too.", "The remaining notes are on the crystal's structure and ground state.", "With spin–orbit coupling a gap in r²SCAN+rVV10 is usually too narrow, so it needn't be nearer the real one than the gap without."], "caution": "Some of these results are doubtful; see the notes after them.", "values": {"exfoliation_energy_meV_per_Å2": 19.7, "exfoliation_energy_meV_per_atom": 55, "layer_band_gap_eV": 0.78, "layer_gap_is_direct": false, "layer_least_direct_gap_eV": 1.03, "layer_valence_top_at": "a point near k = (0.22, 0.03)", "layer_conduction_bottom_at": "Γ", "layer_band_gap_hse06_eV": 1.0, "layer_band_gap_with_spin_orbit_eV": 0.66, "layer_ionisation_energy_eV": 5.59, "layer_electron_affinity_eV": 4.81, "layer_magnetic_order": "none", "layer_thickness_between_outermost_nuclei_Å": 6.87, "layer_strain_when_freed_percent": -0.4, "layer_spacing_in_the_crystal_Å": 9.66, "shortest_contact_between_layers_Å": 3.66}, "structure": {"free_layer": {"layer_group_in_its_standard_setting": "p-3m1", "cell": {"a": 4.015, "b": 4.015, "gamma": 120.0}, "columns": ["element", "x", "y", "height_Å"], "atoms": [["Sb", 0.6667, 0.3333, -1.887], ["Sb", 0.3333, 0.6667, 1.887], ["Se", 0.3333, 0.6667, -3.434], ["Se", 0.0, 0.0, 0.0], ["Se", 0.6667, 0.3333, 3.434]], "relaxed_in": "r²SCAN+rVV10"}, "bulk_crystal": {"cell": {"a": 4.03, "c": 28.992}, "sites": [["Sb", "6c", 0, 0, 0.3981], ["Se", "3a", 0, 0, 0], ["Se", "6c", 0, 0, 0.2153]], "relaxed_in": "r²SCAN+rVV10", "starting_structure": "a calculated one from the Open Quantum Materials Database"}}, "ground_state": {"method": "r²SCAN+rVV10", "program": "dft", "energy_above_hull_meV_per_atom": 17, "magnetic_order": "none"}, "notes_on_the_results": {"notes": ["Where the edges lie is less sure than the gap, since other valleys may come close.", "In HSE06, by the DFT code, at the same positions and without spin–orbit coupling, the layer's gap is 1.00 eV, indirect by 0.22 eV. The crystal's gap in HSE06 is 0.32 eV.", "In the DFT code's r²SCAN+rVV10, the layer's gap is 0.66 eV with spin–orbit coupling and 0.78 eV without.", "The remaining notes are on the crystal's structure and ground state.", "The crystal lies 17 meV per atom above another structure of this formula, a measured one (COD 1537807) in space group Pnma, whose strongest bonds, judged by their lengths, form chains.", "In r²SCAN+rVV10, a gap as narrow as this crystal's is often half the real one, or less."]}, "run_times": {"this_property": ["r²SCAN+rVV10 single point, 8 runs (5 atoms): from 4 s (64 k-points, cell with vacuum) to 14 s (256 k-points) on 4 vCPUs, summing to 77 s.", "r²SCAN+rVV10 relaxation in a fixed cell, 3 runs (5 atoms, 64 k-points, cell with vacuum, 5 steps): 6 to 17 s each on 4 vCPUs, summing to 30 s.", "r²SCAN+rVV10 single point with band energies, 4 runs (5 atoms, 64 k-points, cell with vacuum): from 8 s (bands at 32 k-points) to 26 s (bands at 72 k-points) on 4 vCPUs, summing to 64 s.", "HSE06 single point with band energies, 4 runs (5 atoms): from 12 s to 34 s (both of those: 121 k-points, bands at 3 k-points) on 16 vCPUs, summing to 90 s.", "r²SCAN+rVV10+SOC single point with band energies (5 atoms, 36 k-points, bands at 10 k-points, cell with vacuum): 21 s on 4 vCPUs (AMD EPYC).", "r²SCAN+rVV10+SOC single point with band energies (5 atoms, 36 k-points, with a search for the band edges over many further k-points, cell with vacuum): 10 s on 16 vCPUs (AMD EPYC).", "Together these used 39 vCPU-minutes."]}}